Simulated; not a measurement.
{"formula": "Ag2InBS4", "space_group": "I-4", "property": "point defect", "of": {"defect": "Mg on In's site"}, "method": {"name": "HSE06 supercell at one k-point, with the atoms held where r²SCAN left them after a search in PBEsol, and corrected for its size", "program": "VASP 6.6.1, with our DFT code for the band gap and the permittivities, and pydefect 0.10.1 for the correction"}, "notes": ["Charges from +1 to −1 were calculated, in a supercell of 48 atoms whose images lie 10.3 Å apart. There, at one mean-value k-point, away from Γ, VASP relaxed seven defect structures with PBEsol, and then, with r²SCAN, the best at each charge that the defect held. A relaxation stops, often at its first step in the second functional, once it is predicted to gain under 4 meV more in the first or 8 meV in the second, and that gain is counted. One that runs out of steps may have up to 50 meV left. The size correction (after Kumagai and Oba) uses a static permittivity of 9.6 to 10.1 by axis.", "Only the nearest neighbours are listed, so longer bonds may be left out.", "A shallow level's depth isn't the hybrid's own, since the model takes its mass and permittivity from the study in r²SCAN.", "The remaining notes are on the crystal's structure and ground state.", "r²SCAN puts Cu's and Ag's filled d levels too high, so such a compound's gap is typically 0.6 to 1.1 eV too narrow, and can close."], "caution": "Some of these results are doubtful; see the notes after them.", "values": {"host_band_gap_eV": 2.15, "stable_charges": [0, -1], "transition_levels": [{"charges": "0/-1", "above_valence_band_eV": 0.11, "below_conduction_band_eV": 2.04, "kind": "shallow acceptor"}]}, "structure": {"cell": {"a": 5.657, "c": 10.108}, "sites": [["Ag", "2a", 0, 0, 0], ["Ag", "2c", 0, 0.5, 0.25], ["In", "2b", 0, 0, 0.5], ["B", "2d", 0, 0.5, 0.75], ["S", "8g", 0.1993, 0.2954, 0.6437]], "relaxed_in": "r²SCAN", "starting_structure": "a calculated one, made by putting other elements into a structure from the Materials Project or the Crystallography Open Database and relaxing it with the learned potential PET-OMat"}, "ground_state": {"method": "r²SCAN", "program": "our DFT code", "energy_above_hull_meV_per_atom": 23, "magnetic_order": "none"}, "notes_on_the_results": {"notes": ["VASP then ran HSE06 on two of the defect's structures and on the perfect cell, with the atoms held. Those are the states that were stable in r²SCAN or might become so, and the hybrid hasn't tested any other charge. The valence-band top is the perfect cell's highest level, moved by r²SCAN's step from its k-point to the true top, and the gap of 2.1 eV is HSE06's by our DFT code.", "As the Fermi level rises through the gap, the defect's charge goes from 0 to −1. (0/−1) is shallow: no deeper state of its hole was found, and a hydrogen-like model with a calculated band mass of 0.81 free-electron masses binds it by roughly 0.11 eV. No positive state was found to be stable in the gap.", "Counting from the valence-band top, the study from r²SCAN's energies, in the same gap, has (0/−1) shallow, about 0.11 eV from the valence-band top by a hydrogen-like model.", "At a charge of −1, it has 4 S at 2.42 Å, where In had 4 S at 2.48 Å.", "In HSE06 some of the charge is in a band at a charge of 0, so that state is left out.", "These further numbers aren't settled. A state at a charge of 0 isn't counted, since some of the charge is in a band. If it is counted, then by HSE06's own states, at 0 and −1, (0/−1) lies 0.32 eV above the valence-band top. The energy of so spread a hole depends on the cell. At its one k-point, the perfect crystal's highest filled level lies 0.03 eV below the valence-band top, and the hole gains up to 0.13 eV by exchange with itself."], "on_the_method": {"known_error": "Only two deep acceptors' levels were checked, which were 0.06 and 0.13 eV deeper than measured."}}, "run_times": {"this_property": ["Our DFT code, r²SCAN single point (8 atoms, 4×4×4 k-mesh): 4 s on 4 vCPUs (AMD EPYC 9R45).", "Our DFT code, HSE06 single point with band energies (8 atoms, 5×5×5 k-mesh, bands at 2 k-points): 61 s on 16 vCPUs (AMD EPYC).", "Our DFT code, r²SCAN single point with band energies (8 atoms, 5×5×5 k-mesh, bands at 4 k-points): 8 s on 4 vCPUs (AMD EPYC).", "Our DFT code, r²SCAN DFPT Γ-point phonons, permittivity and Born charges with their ground state (8 atoms, 5×5×5 k-mesh, further k-points of its own for the field's response): 37 s on 16 vCPUs (AMD EPYC).", "pydefect, finite-size charge corrections, 8 runs: 2 s each on 4 vCPUs, summing to 16 s.", "Its runs, timed or not, include those on the perfect crystal, and the semilocal search for the defect's structures."]}}